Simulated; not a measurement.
{"formula": "HgC4N3H5Cl2", "space_group": "P2_1/m", "property": "large polarons", "method": {"name": "r²SCAN+rVV10, by Fröhlich's model and Feynman's solution of it, from the band masses, the Born charges and the vibrations at Γ, with the response to a field in r²SCAN", "program": "dft", "known_error": "In our tests on six simple semiconductors and halides, the electrons' coupling lay within 20% of the value that follows from measurements in five (listed by Devreese, arXiv:cond-mat/0004497) and was half of it in CuCl (whose measured phonon we took from memory), and holes, edges of d or f bands and compounds of Pb, Bi or Po weren't tested."}, "notes": ["Spin–orbit coupling is left out. Where an edge is made of the levels of Hg, other than s levels, it can change that carrier's mass severalfold, and the other values change with the mass.", "Masses are in electron masses, at the polar phonons' energy from each band edge, and α is the Fröhlich coupling. The model leaves out short-range forces, which can trap a carrier whatever its α.", "Here k is in the reciprocal vectors of the cell that is given.", "The remaining notes are on the crystal's structure and ground state.", "The gap in r²SCAN+rVV10 is typically 20 to 30% too narrow, by our tests."], "caution": "Some of these results are doubtful; see the notes after them.", "values": {"electron_frohlich_coupling": 4.34, "electron_polaron_binding_meV": 95, "electron_polaron_mass_m_e": 3.2, "hole_frohlich_coupling": 5.52, "hole_polaron_binding_meV": null, "hole_polaron_mass_m_e": null, "mean_longitudinal_polar_phonon_meV": 21}, "structure": {"cell": {"a": 3.756, "b": 13.801, "c": 7.025, "beta": 96.64}, "sites": [["Hg", "2a", 0, 0, 0], ["C", "2e", 0.0674, 0.25, 0.083], ["C", "2e", 0.8635, 0.25, 0.4391], ["C", "4f", 0.0861, 0.6646, 0.6581], ["N", "2e", 0.1791, 0.25, 0.9094], ["N", "4f", 0.012, 0.1636, 0.1656], ["H", "2e", 0.7842, 0.25, 0.582], ["H", "4f", 0.128, 0.5946, 0.5943], ["H", "4f", 0.2663, 0.1872, 0.8559], ["Cl", "4f", 0.4781, 0.555, 0.2532]], "relaxed_in": "r²SCAN+rVV10", "starting_structure": "a measured one from the Crystallography Open Database"}, "ground_state": {"method": "r²SCAN+rVV10", "program": "dft", "energy_above_hull_meV_per_atom": 184, "magnetic_order": "none"}, "notes_on_the_results": {"notes": ["ε∞ is 3.36 and ε₀ is 7.01, and 1/ε∞ − 1/ε₀, as a mean over directions, is 0.152. The longitudinal polar modes that screen most lie between 10 and 69 meV. One mean stands for them only roughly.", "Electrons, at Γ: the conductivity mass is 1.0, and α uses ⟨√m⟩² = 1.1. Summed over the polar modes, α is 4.34, and with a mean phonon of 21 meV the length √(ħ/2mω) is 13.2 Å. The polaron is bound by 95.4 meV, and its mass is 3.2.", "Holes, at Γ: the conductivity mass is 1.4, and α uses ⟨√m⟩² = 1.8. Summed over the polar modes, α is 5.52, and with a mean phonon of 21 meV the length √(ħ/2mω) is 10.1 Å. The polaron is bound by 128 meV, and its mass is 26. With the band's anisotropy, the coupling is taken to add to the polaron's mass as α = 7.34 would in a round band. By direction and band, the masses run from about 0.64 to 6.4 or more, so one mass stands for them only roughly. The polaron's binding and mass count as no value, since so strongly coupled a carrier may well trap itself and hop, which a large polaron's model doesn't describe. Another valley at a point near k = (0.5, 0.34, 0), 0.10 eV further from the gap, is left out.", "The lowest vibration at Γ, at 18 cm⁻¹, is too near zero to tell whether the crystal would distort."]}, "run_times": {"this_property": ["r²SCAN+rVV10 finite-difference Γ-point phonons with their ground state (30 atoms, 40 k-points): 7.3 min on 16 vCPUs (Intel Xeon).", "r²SCAN DFPT permittivity and Born charges with their ground state (30 atoms, 40 k-points, further k-points of its own for the field's response): 23 s on 16 vCPUs (AMD EPYC).", "r²SCAN+rVV10 single point with band energies, 4 runs (30 atoms, 36 k-points): from 6 s (bands at 9 k-points) to 13 s (bands at 105 k-points) on 16 vCPUs, summing to 36 s.", "Together these used 2.2 vCPU-hours."]}}